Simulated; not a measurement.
{"formula": "Zr2Al4C5", "space_group": "R-3m", "property": "lattice thermal conductivity", "of": {"temperature_K": 300}, "method": {"name": "the phonons' Boltzmann equation with three-phonon, four-phonon and isotope scattering but none by electrons, and wave-like tunnelling between branches, on forces from r²SCAN", "program": "The DFT code, phono3py 4.13 and FourPhonon 1.3, with our own scripts for the force constants", "known_error": "In our test on six metals, against the lattice's part in published calculations that have the electrons' scattering, three came within 15% and three were about 2 to 4 times too high, and four carbides and nitrides that we checked for their high values were 4 to 9 times too high."}, "notes": ["The crystal is taken as perfectly ordered, and any mixing of its elements on one kind of site, as in a solid solution, would usually lower the conductivity, and greatly if their masses differ widely.", "The conductivity is a mean over directions, for the perfect lattice as it is at 0 K, whether or not that survives to this temperature.", "The force constants were fitted to the forces in 92 randomly displaced supercells, without the long-range forces of Born charges, which need a gap.", "In r²SCAN the crystal has no gap, or one of under 0.1 eV. Heat that electrons carry, which is most of a good metal's, is left out, and so is their scattering of phonons. In our test, InAs, InSb and black phosphorus, whose calculated gaps are under 0.1 eV, came within 13% of their measured conductivities. Cu, TiC and θ-TaN came within 15% of the lattice's part in published calculations that have that scattering, but W was 4 times as high. Al was about 2 to 3.5 times as high as published even without it. TiN, HfN, TaC and NbC, which were checked for their high values, were 4 to 9 times as high as published lattice parts.", "The strongest bonds set the cubic forces' share, which says little of a loosely held atom.", "The carriers' medians are weighted by the heat that each mode carries, and that of the free path needn't be the product of the other two. These medians follow whichever modes still carry the heat, so more scattering can raise them.", "The carriers' speed along a direction is only its part that way, and the figures that name no direction are of the mean.", "Branches are counted from the lowest at each wavevector.", "The phonons' mesh has 867 wavevectors, and a listed mode's share of the heat is that of all its equivalent wavevectors together. The modes nearest Γ also stand for the longer waves that the mesh misses, so their shares, and those of the lowest frequencies, depend on the mesh.", "Tunnelling between branches is in the conductivity, and is left out of the shares of the heat and of the medians. Tunnelling isn't calculated again for any figure in grains, with one isotope or without four-phonon scattering.", "The grains' walls are taken to scatter every phonon.", "The heat capacity and the diffusivity too are the vibrations' alone.", "The supercells' electrons are smeared by 0.2 eV, which weakens any anomaly that comes from the Fermi surface.", "Wavevectors q are in the reciprocal axes of the conventional cell.", "The remaining notes are on the crystal's structure and ground state.", "A measured crystal that otherwise matches it is reported with a distortion to a lower symmetry, which the calculated one lacks."], "structure": {"cell": {"a": 3.343, "c": 41.014}, "sites": [["Zr", "6c", 0, 0, 0.3665], ["Al", "6c", 0, 0, 0.0891], ["Al", "6c", 0, 0, 0.1891], ["C", "3a", 0, 0, 0], ["C", "6c", 0, 0, 0.1363], ["C", "6c", 0, 0, 0.2662]], "relaxed_in": "r²SCAN", "starting_structure": "a measured one from the Crystallography Open Database"}, "values": {"conductivity_W_per_m_K": 23, "conductivity_by_axis_W_per_m_K": {"a": 29, "b": 29, "c": 10}, "isotopically_pure_conductivity_W_per_m_K": 24, "conductivity_in_100_nm_grains_W_per_m_K": 15, "lattice_thermal_diffusivity_mm2_per_s": 9.4, "isochoric_heat_capacity_MJ_per_m3_K": 2.4, "heat_carriers": {"median_free_path_nm": 35, "median_speed_km_per_s": 3.9, "median_lifetime_ps": 9.7, "percent_of_heat_capacity_that_carries_half_the_heat": 3.3}, "heat_carriers_along_the_best_direction": {"median_speed_km_per_s": 2.9, "median_lifetime_ps": 8.9, "percent_of_heat_capacity_that_carries_half_the_heat": 3.1}, "heat_carriers_along_the_worst_direction": {"median_speed_km_per_s": 3.2, "median_lifetime_ps": 19, "percent_of_heat_capacity_that_carries_half_the_heat": 0.21}, "frequency_below_which_heat_is_carried_cm-1": {"50%": 157, "90%": 342}, "percent_of_heat_by_frequency_cm-1": {"0 to 50": 9, "50 to 100": 22, "100 to 150": 16, "150 to 200": 20, "200 to 250": 12, "250 to 300": 7, "300 to 350": 5, "350 to 400": 4, "400 to 450": 3, "over 450": 3}, "percent_of_heat_by_branch": {"1": 13, "2": 19, "3": 12, "4": 9, "5": 7, "6": 6, "7 to 33": 33}, "modes_that_carry_the_most_heat": [{"branch": 3, "at": "q = (1/17, 0, 0)", "equivalent_wavevectors": 6, "frequency_cm-1": 60, "speed_km_per_s": 8.4, "lifetime_ps": 37, "percent_of_heat": 4.1}, {"branch": 2, "at": "q = (1/17, 0, 0)", "equivalent_wavevectors": 6, "frequency_cm-1": 38, "speed_km_per_s": 5.5, "lifetime_ps": 82, "percent_of_heat": 3.9}, {"branch": 1, "at": "q = (1/17, 0, 0)", "equivalent_wavevectors": 6, "frequency_cm-1": 37, "speed_km_per_s": 5.4, "lifetime_ps": 68, "percent_of_heat": 3.0}, {"branch": 2, "at": "q = (1/17, 1/17, 0)", "equivalent_wavevectors": 6, "frequency_cm-1": 66, "speed_km_per_s": 5.4, "lifetime_ps": 53, "percent_of_heat": 2.0}, {"branch": 1, "at": "q = (0, 1/17, 1)", "equivalent_wavevectors": 6, "frequency_cm-1": 57, "speed_km_per_s": 4.7, "lifetime_ps": 50, "percent_of_heat": 1.8}, {"branch": 2, "at": "q = (1/17, 0, 1)", "equivalent_wavevectors": 6, "frequency_cm-1": 60, "speed_km_per_s": 5.3, "lifetime_ps": 32, "percent_of_heat": 1.4}, {"branch": 3, "at": "q = (0, 0, 1)", "equivalent_wavevectors": 2, "frequency_cm-1": 73, "speed_km_per_s": 8.2, "lifetime_ps": 25, "percent_of_heat": 1.3}, {"branch": 2, "at": "q = (0, 0, 1)", "equivalent_wavevectors": 2, "frequency_cm-1": 42, "speed_km_per_s": 4.5, "lifetime_ps": 77, "percent_of_heat": 1.2}], "heat_capacity_weighted_anharmonic_linewidth_percent_of_frequency": 0.76, "cubic_forces_at_classical_thermal_displacements_percent_of_harmonic": 13, "four_phonon_percent_of_heat_carrying_phonons_scattering": 3, "tunnelling_percent_of_conductivity": 1}, "ground_state": {"method": "r²SCAN", "program": "dft", "energy_above_hull_meV_per_atom": 29, "magnetic_order": "none"}, "notes_on_the_results": {"notes": ["The conductivity would be 4% higher without four-phonon scattering, and 4% lower in the relaxation-time approximation.", "Our own correction for the longest sound waves, which phono3py's mesh samples poorly, gives 9% of the conductivity.", "A separate calculation of its harmonic spectrum, by frozen waves, found no imaginary mode at its own wavevectors.", "The remaining notes are on the crystal's structure and ground state.", "The crystal's relaxation began in space group R3m with 11 atoms in the primitive cell, and ended within 0.03 Å of the higher symmetry of space group R-3m."]}, "run_times": {"this_property": ["Drawing of randomly displaced supercells: 2 s on 4 vCPUs (AMD EPYC).", "r²SCAN single point, 96 runs: from 8 s (33 atoms, 48 k-points) to 37 s (55 atoms, 72 k-points) on 16 vCPUs (AMD EPYC), summing to 25 min.", "phono3py and FourPhonon, phonon Boltzmann transport with three-phonon scattering and randomly sampled four-phonon processes, after a fit of force constants to given forces (11 atoms, 867 three-phonon q-points): 3.5 min on 16 vCPUs (AMD EPYC).", "Together these used 7.6 vCPU-hours."]}}